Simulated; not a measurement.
{"formula": "ScPdPtCu", "space_group": "I-4m2", "property": "optical response and colour of a metal", "method": {"name": "r²SCAN", "program": "dft", "known_error": "In our tests on 21 metals, its reflectance near 633 nm missed the measured one by 4 percentage points in the median, but by 19 to 28 in copper, TiN and AuAl₂, and in an earlier test by 38 in VN."}, "notes": ["The spectrum is that of independent particles, without local fields or spin–orbit coupling. The free electrons' damping isn't calculated, but taken as 0.1 eV. The transitions between bands are smeared by 0.1 eV, and their lifetimes, which would smooth peaks and dips, are left out.", "A reflectance is a flat surface's at normal incidence, and the colour is that of its mirror reflection in daylight. They and ε are means over polarisations. The film is free-standing and has that mean ε, and the sunlight is AM1.5G. The sphere is far smaller than the wavelength, and a value for a range is a mean over photon energy.", "r²SCAN puts the filled d bands of Cu too high, so any transitions from them begin too low, in a true metal by some tenths of an eV.", "The lowest plasmon is taken as the first energy at which ε₁ rises through zero with an ε₂ under 2, or under 5 if that zero is sharp. The strongest peak of energy loss can lie far higher. Over 8 eV ε₁ often grazes zero, so the plasmon can be many eV wide, and another zero could have counted. Its energy hasn't been tested against measurement."], "structure": {"cell": {"a": 4.068, "c": 7.354}, "sites": [["Sc", "2a", 0, 0, 0], ["Pd", "2c", 0, 0.5, 0.25], ["Pt", "2d", 0, 0.5, 0.75], ["Cu", "2b", 0, 0, 0.5]], "relaxed_in": "r²SCAN", "starting_structure": "a calculated one from the Alexandria database"}, "values": {"unscreened_plasma_energy_of_free_electrons_eV": 4.98, "least_unscreened_plasma_energy_over_polarisations_eV": 4.51, "polarisation_of_plasmon_and_onset": "along c", "lowest_plasmon_eV": 10.78, "interband_onset_eV": null, "reflectance_percent": {"450 nm": 53, "550 nm": 54, "633 nm": 61, "650 nm": 61}, "permittivity_at_633_nm": {"ε1": -1.1, "ε2": 27}, "interband_ε2": {"0.5 eV": 4.1, "0.75 eV": 12, "1 eV": 21, "1.25 eV": 28, "1.5 eV": 26, "2 eV": 26, "3 eV": 16, "5 eV": 10}, "plasmonic_quality_−ε1/ε2_at_633_nm": 0.04, "colour_CIELAB": {"L*": 79, "a*": 3, "b*": 3, "C*": 5}, "sunlight_absorbed_by_an_opaque_piece_percent": 43, "daylight_through_a_10_nm_film_percent": 20, "width_of_hyperbolic_range_eV": 0.0, "absorption_of_a_small_sphere_in_water_um2_per_um3": {"400 to 700 nm": 13, "700 to 1350 nm": 4.0}, "mean_interband_ε2_from_800_to_2500_nm": 19}, "ground_state": {"method": "r²SCAN", "program": "dft", "energy_above_hull_meV_per_atom": 33, "magnetic_order": "none"}, "notes_on_the_results": {"notes": ["The free electrons' plasma energy is 4.98 eV (4.5 across c and 5.8 along c). The plasmon is given for light polarised along c, where the crystal conducts best. That polarisation's ε₁ first rises through zero at 1.44 eV, but with an ε₂ of 22 that is too damped to count as a plasmon. The lowest zero that is sharp, or has little loss, is the plasmon at 10.78 eV.", "Up to 8 eV, the mean ε₂ of the transitions between bands has a local peak of 31 at 1.7 eV. For light polarised along c, the ε₂ of the transitions between bands is already over 1 at 0.3 eV, the lowest energy that is looked at, so no onset is given. A clear window, in which it stays under 1 just above the plasmon, is looked for only where the plasmon lies under 5 eV.", "At 633 nm, by axis, ε is 2.1 + 32i across c and −7.6 + 18i along c.", "The absorption of a small sphere of it in water has no strong, clear peak between 0.5 and 5 eV, but rises to 53 μm² per μm³ by 5 eV. The sphere's plasmon needs ε₁ near −3.5 and a small ε₂.", "From 2.28 eV to 3.20 eV, ε₁ is negative for one polarisation and positive for another, and that is the widest of several such stretches. But to count as hyperbolic it has to be larger in size than ε₂ in both, and no such range is 0.05 eV wide. Within that stretch it comes nearest at 2.76 eV, where ε is −4.2 + 18i across c and 6.4 + 15i along c."]}, "run_times": {"this_property": ["r²SCAN single point with independent-particle optics (4 atoms, 972 k-points, 486-point k-mesh for the optics, 69 bands, k·p interpolation between the k-points): 40 s on 4 vCPUs (AMD EPYC)."]}}